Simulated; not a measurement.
{"formula": "Lu2Si2O7", "space_group": "C2/m", "property": "shifts of the vibrations at Γ with pressure", "method": {"name": "harmonic modes at Γ, from force constants by perturbation theory in r²SCAN, in cells with 2% less and more volume, with the shape and atoms relaxed", "program": "The DFT code, with our own scripts for the modes and their slopes", "known_error": "In our tests on 14 insulators without moments, half of 62 measured slopes, all under 10 cm⁻¹ per GPa, were met within 0.4, and nine in ten within 1.1."}, "notes": ["A Grüneisen parameter is −d ln ν/d ln V, and a slope is that times the frequency over the bulk modulus, both at zero pressure and 0 K.", "In our tests, two codes' Grüneisen parameters differed by up to 0.15 for lines above 170 cm⁻¹, and mostly by up to 0.4 for those from 90 to 150, and none under 90 was compared. For a line near 90 cm⁻¹ that pressure softens fast, they were −5.9 and −4.4.", "Polar modes are taken at their transverse frequencies.", "The cell's angles change too, so the axes' changes needn't add up to the volume's.", "The remaining notes are on the crystal's structure and ground state.", "The gap in r²SCAN is typically 20 to 30% too narrow, by our tests."], "structure": {"cell": {"a": 6.758, "b": 8.83, "c": 4.727, "beta": 102.08}, "sites": [["Lu", "4g", 0, 0.3075, 0], ["Si", "4i", 0.22, 0, 0.4114], ["O", "2c", 0, 0, 0.5], ["O", "4i", 0.3846, 0, 0.7154], ["O", "8j", 0.2362, 0.1516, 0.2197]], "relaxed_in": "r²SCAN", "starting_structure": "a measured one from the Crystallography Open Database"}, "values": {"highest_mode_slope_cm-1_per_GPa": 5.0, "highest_mode_gruneisen_parameter": 0.71, "least_gruneisen_parameter_of_modes_from_50_cm-1": -2.0, "modes": [{"frequency_cm-1": 91, "symmetry": "Bg", "allowed_in": "Raman", "gruneisen_parameter": -0.3, "slope_cm-1_per_GPa": -0.2, "kinetic_energy_and_motion": "Lu 96%"}, {"frequency_cm-1": 164, "symmetry": "Bu", "allowed_in": "infrared", "gruneisen_parameter": -2.0, "slope_cm-1_per_GPa": -2.1, "kinetic_energy_and_motion": "O 90%; bends Si₂O₇ groups"}, {"frequency_cm-1": 281, "symmetry": "Ag", "allowed_in": "Raman", "gruneisen_parameter": 0.95, "slope_cm-1_per_GPa": 1.7, "kinetic_energy_and_motion": "O 80%; turns Si₂O₇ groups"}, {"frequency_cm-1": 374, "symmetry": "Ag", "allowed_in": "Raman", "gruneisen_parameter": 0.03, "slope_cm-1_per_GPa": 0.1, "kinetic_energy_and_motion": "O 92%; bends Si₂O₇ groups"}, {"frequency_cm-1": 434, "symmetry": "Ag", "allowed_in": "Raman", "gruneisen_parameter": 1.66, "slope_cm-1_per_GPa": 4.6, "kinetic_energy_and_motion": "O 84%, Si 16%; bends Si₂O₇ groups"}, {"frequency_cm-1": 482, "symmetry": "Ag", "allowed_in": "Raman", "gruneisen_parameter": 0.11, "slope_cm-1_per_GPa": 0.3, "kinetic_energy_and_motion": "O 56%, Si 43%; bends Si₂O₇ groups"}, {"frequency_cm-1": 668, "symmetry": "Ag", "allowed_in": "Raman", "gruneisen_parameter": 0.45, "slope_cm-1_per_GPa": 1.9, "kinetic_energy_and_motion": "Si 60%, O 40%; stretches Si–O symmetrically"}, {"frequency_cm-1": 923, "symmetry": "Ag", "allowed_in": "Raman", "gruneisen_parameter": 0.97, "slope_cm-1_per_GPa": 5.7, "kinetic_energy_and_motion": "O 73%, Si 27%; stretches Si–O"}, {"frequency_cm-1": 950, "symmetry": "Ag", "allowed_in": "Raman", "gruneisen_parameter": 1.11, "slope_cm-1_per_GPa": 6.7, "kinetic_energy_and_motion": "O 69%, Si 31%; stretches Si–O"}, {"frequency_cm-1": 1106, "symmetry": "Bu", "allowed_in": "infrared", "gruneisen_parameter": 0.71, "slope_cm-1_per_GPa": 5.0, "kinetic_energy_and_motion": "O 87%; stretches Si–O antisymmetrically"}], "other_modes_as_cm-1_and_gruneisen_parameter": [[139, -1.1], [145, 0.0], [156, 1.3], [198, -1.01], [206, 2.0], [224, -1.1], [250, 0.7], [307, 2.37], [363, 2.1], [380, -0.14], [412, 1.77], [468, 0.14], [492, 0.56], [495, 0.77], [519, 0.79], [567, 1.15], [847, 1.02], [887, 1.12], [911, 1.23], [923, 1.07]], "bulk_modulus_GPa": 157, "percent_change_of_axes_for_1_percent_of_volume": {"a": 0.22, "b": 0.46, "c": 0.35}}, "ground_state": {"method": "r²SCAN", "program": "dft", "energy_above_hull_meV_per_atom": 0, "magnetic_order": "none"}, "notes_on_the_results": {"notes": ["A separate calculation of its harmonic spectrum, by frozen waves, found no imaginary mode at its own wavevectors."]}, "run_times": {"this_property": ["r²SCAN relaxation in a fixed cell, 7 runs (11 atoms, 288 k-points): from 10 s (3 steps) to 34 s (6 steps) on 16 vCPUs (AMD EPYC), summing to 2.6 min.", "r²SCAN DFPT Γ-point phonons with their ground state, 3 runs (11 atoms, 75 k-points): 79 s to 2.0 min each on 16 vCPUs (AMD EPYC), summing to 4.7 min.", "Together these used 1.9 vCPU-hours."]}}